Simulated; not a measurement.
{"formula": "In4Se3", "space_group": "Pnnm", "property": "sound speeds, the Debye temperature, and rough estimates of the thermal conductivity", "method": {"name": "Christoffel's equation for sound, starting from the crystal as relaxed in revTPSS", "program": "VASP 6.6.1", "run_in": "revTPSS", "by_quantity": ["Debye temperature, longitudinal speed of sound, transverse speed of sound: revTPSS, from the elastic constants"], "in_general": "The elastic constants, from strained cells in the ground state's own method, give the speeds and the Debye temperature. Cahill's model gives the conductivity of a glass, and Slack's formula a rough one for the crystal, with no scattering calculated and the anharmonicity guessed from Poisson's ratio. In our test on 51 measured crystals, with r²SCAN's elastic constants, Slack's was typically off by a factor of 2.6, either way. The ground state's own program gives the stresses. Our own scripts fit the elastic constants to them, and apply the published formulas."}, "values": {"longitudinal_sound_speed_of_a_polycrystal_in_km/s": 3.08, "shear_sound_speed_of_a_polycrystal_in_km/s": 1.71, "Debye_mean_of_the_sound_speeds_in_km/s": 1.89, "highest_sound_speed_in_any_direction_in_km/s": 3.45, "lowest_sound_speed_in_any_direction_in_km/s": 1.21, "acoustic_impedance_of_a_polycrystal_in_MRayl": 18.6, "Debye_temperature_from_the_elastic_constants_in_K": 187, "least_lattice_thermal_conductivity_at_300_K_by_Cahill's_model_in_W/(m_K)": 0.39, "lattice_thermal_conductivity_at_300_K_by_Slack's_formula_in_W/(m_K)": 0.8}, "structure": {"cell": {"a": 12.281, "b": 15.044, "c": 4.136}, "sites": [["In", "4g", 0.0241, 0.1833, 0], ["In", "4g", 0.0997, 0.4219, 0], ["In", "4g", 0.1434, 0.0269, 0], ["In", "4g", 0.1584, 0.7064, 0], ["Se", "4g", 0.3435, 0.4164, 0], ["Se", "4g", 0.3519, 0.0897, 0], ["Se", "4g", 0.3607, 0.7674, 0]], "relaxed_in": "revTPSS", "starting_structure": "a calculated one from the Materials Project"}, "notes_on_the_results": {"notes": ["Sound, from the elastic constants by VASP's revTPSS: in a polycrystal 3.08 km/s lengthwise and 1.71 in shear, from a bulk modulus of 33.6 GPa, a shear modulus of 17.8 GPa and a density of 6.05 g/cm³. Its acoustic impedance is 18.6 MRayl.", "The three waves' speeds in km/s are 3.25, 1.74 and 1.71 along a; 2.57, 2.19 and 1.74 along b; 3.19, 2.19 and 1.71 along c. Over all directions they range from 1.21 to 3.45.", "Debye temperature: 187 K, from a mean speed of 1.89 km/s, which is over the single crystal's directions and weights the slowest waves most.", "Cahill's model gives 0.39 W/(m K) at 300 K for the conductivity that its lattice would have as a glass, which is roughly the least that it could have.", "Slack's formula gives 0.84 W/(m K) at 300 K, for 28 atoms in the primitive cell and a Grüneisen parameter of 1.63, which is only guessed from Poisson's ratio, 0.27. No scattering of phonons was calculated."]}, "run_times": {"this_calculation": ["The learned potential PET-OMat, finite-difference Hessian to precondition DFT's relaxation, 7 runs (28 atoms): 11 to 18 s each on 4 vCPUs, summing to 1.9 min.", "VASP, revTPSS relaxation in a fixed cell for the elastic constants, 7 runs (28 atoms, 280 k-points): from 71 min (2 steps) to 3.6 h (5 steps) on 32 vCPUs, summing to 17 h.", "VASP, revTPSS single point for the elastic constants (28 atoms, 280 k-points): 43 min on 32 vCPUs (Intel Xeon).", "Together these used 565 vCPU-hours."]}}